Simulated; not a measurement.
{"formula": "TiSe5", "space_group": "Cmcm", "property": "Seebeck coefficient against doping and temperature", "of": {"carriers": "holes"}, "method": {"name": "Boltzmann equation at a constant relaxation time, on HSE06's bands with spin–orbit coupling, as our own script fitted them to its levels and r²SCAN's", "program": "The DFT code and BoltzTraP2 26.3.1", "known_error": "In our tests on five undoped semimetals at 300 K, it had the wrong sign in two, and missed the measured coefficients by 8 to 79 μV/K, while it gave another, Fe₂VAl, a false gap of about 1 eV. In later tests with the DFT code on ScAs and WSi₂, whose bands overlap by over 1 eV, it had the right signs, and missed their small coefficients by up to 7 μV/K. In our tests on 16 doped crystals with gaps under 1 eV in r²SCAN, it missed 66 measured coefficients by 20 μV/K in the median, and nine in ten by under 70."}, "notes": ["BoltzTraP2 interpolated the bands from 778 k-points that symmetry leaves distinct, and misses further points near the edges by about 2 meV.", "Each mass is that of one parabolic band with as many holes and the same conductivity or Seebeck coefficient. Those are of the holes alone, and count the undoped crystal's own among them.", "While one sign of carrier conducts, the coefficient depends on how the relaxation time changes with energy, and not on its length. The second set of values has scattering in proportion to the density of states, which in doped crystals missed measurements by more, nearly always falling short, and sometimes had the wrong sign.", "Doping only moves the Fermi level in the static crystal's bands, which is crude at 10²¹ per cm³. Phonon drag and polarons are left out, and whether the crystal can be so doped or so heated isn't calculated."], "caution": "Some of these results are doubtful; see the notes after them.", "structure": {"cell": {"a": 3.565, "b": 13.451, "c": 12.183}, "sites": [["Ti", "4c", 0, 0.1819, 0.25], ["Se", "4c", 0, 0.8249, 0.25], ["Se", "8f", 0, 0.284, 0.0634], ["Se", "8f", 0, 0.4314, 0.6543]], "relaxed_in": "r²SCAN+rVV10", "starting_structure": "a calculated one, made by putting other elements into a structure from the Materials Project or the Crystallography Open Database and relaxing it with the learned potential PET-OMat"}, "values": {"net_doping_per_cm3": [1e+18, 1e+19, 1e+20, 1e+21], "seebeck_coefficient_microvolt_per_K": {"300 K": [168, 167, 37, null], "600 K": [-18, 97, 73, null], "900 K": [-33, 6, 95, null]}, "seebeck_coefficient_with_scattering_by_density_of_states_microvolt_per_K": {"300 K": [198, 98, 26, null], "600 K": [112, 131, 48, null], "900 K": [101, 107, 65, null]}, "seebeck_coefficient_by_axis_microvolt_per_K": {"a": {"300 K": [91, 180, 41, null], "600 K": [-89, 51, 81, null], "900 K": [-79, -37, 101, null]}, "b": {"300 K": [182, 94, 30, null], "600 K": [-52, 39, 64, null], "900 K": [-143, -104, 77, null]}, "c": {"300 K": [238, 156, 33, null], "600 K": [89, 149, 65, null], "900 K": [38, 66, 88, null]}}, "conductivity_over_relaxation_time_1e18_per_ohm_m_s": {"300 K": [0.55, 3.4, 23, null], "600 K": [3.8, 4.6, 22, null], "900 K": [9.7, 9.9, 21, null]}, "conductivity_over_relaxation_time_by_axis_1e18_per_ohm_m_s": {"a": {"300 K": [0.77, 4.6, 35, null], "600 K": [6.8, 7.4, 34, null], "900 K": [18, 17, 34, null]}, "b": {"300 K": [0.013, 0.061, 0.14, null], "600 K": [0.048, 0.055, 0.15, null], "900 K": [0.11, 0.11, 0.15, null]}, "c": {"300 K": [0.86, 5.5, 35, null], "600 K": [4.6, 6.5, 32, null], "900 K": [12, 12, 30, null]}}, "undoped_seebeck_coefficient_microvolt_per_K": {"300 K": -44, "600 K": -35, "900 K": -37}, "undoped_seebeck_coefficient_with_scattering_by_density_of_states_microvolt_per_K": {"300 K": 144, "600 K": 107, "900 K": 100}, "undoped_seebeck_coefficient_by_axis_microvolt_per_K": {"a": {"300 K": -168, "600 K": -107, "900 K": -83}, "b": {"300 K": 77, "600 K": -66, "900 K": -147}, "c": {"300 K": 127, "600 K": 76, "900 K": 34}}, "undoped_conductivity_over_relaxation_time_1e18_per_ohm_m_s": {"300 K": 0.43, "600 K": 3.8, "900 K": 9.7}, "undoped_conductivity_over_relaxation_time_by_axis_1e18_per_ohm_m_s": {"a": {"300 K": 0.74, "600 K": 6.9, "900 K": 18}, "b": {"300 K": 0.0082, "600 K": 0.048, "900 K": 0.11}, "c": {"300 K": 0.53, "600 K": 4.5, "900 K": 11}}, "undoped_carriers_of_each_sign_per_cm3": {"300 K": 5.9e+17, "600 K": 7e+18, "900 K": 2.2e+19}, "fermi_level_below_the_valence_band_top_eV": {"300 K": [-0.03, 0.04, 0.21, null], "600 K": [-0.02, 0.01, 0.2, null], "900 K": [0.01, 0.02, 0.19, null]}, "conductivity_mass_in_electron_masses": {"300 K": [0.079, 0.084, 0.12, null], "600 K": [0.097, 0.099, 0.13, null], "900 K": [0.12, 0.12, 0.14, null]}, "seebeck_mass_in_electron_masses": {"300 K": [0.31, 0.34, 0.27, null], "600 K": [0.32, 0.32, 0.28, null], "900 K": [0.3, 0.3, 0.29, null]}, "highest_power_factor_over_relaxation_time_1e10_W_per_m_K2_s": {"300 K": 9.9, "600 K": 16, "900 K": 24}, "doping_at_that_power_factor_per_cm3": {"300 K": 2e+19, "600 K": 4e+19, "900 K": 4e+20}, "seebeck_coefficient_at_that_power_factor_microvolt_per_K": {"300 K": 138, "600 K": 117, "900 K": 63}, "gap_of_these_bands_eV": 0.13}, "ground_state": {"method": "r²SCAN+rVV10", "program": "dft", "energy_above_hull_meV_per_atom": 4, "magnetic_order": "none"}, "notes_on_the_results": {"notes": ["The bands are r²SCAN's, corrected by a fit to HSE06's own levels at 48 k-points. Near the edges the fit misses a point that is left out of it by about 10 meV, on average.", "The bands have a gap of 0.13 eV, against a gap of 0.09 eV in r²SCAN with spin–orbit coupling. A narrow gap or an overlap can change much with the method, and these results with it. HSE06 was made self-consistent on a thin k-mesh, which can widen a narrow gap by about 0.05 eV.", "Within 0.3 eV of their top, the valence bands have maxima at Γ (one valley). Near the conduction band's bottom the fit misses one of HSE06's own levels by 34 meV.", "If the real crystal has a gap, even HSE06 may leave it too narrow or closed, since the structure was relaxed without one, which can move the bonds that set it.", "The undoped crystal's own electrons and holes change the coefficient by 10 μV/K or more up to 10¹⁸ per cm³ at 300 K, up to 10¹⁹ at 600 K and up to 10²⁰ at 900 K, and the second set's often at heavier doping and lower temperature too. Those values, of which some even have their sign reversed, hang on the gap, and on giving electrons and holes the same relaxation time.", "The undoped values hang on the gap, and the coefficient above all on the assumption that electrons and holes have the same relaxation time. At 300, 600 and 900 K the two sets disagree even in its sign, so the bands alone don't settle it.", "A null Seebeck coefficient at one doping is where the Fermi level would lie over 0.5 eV beyond the gap, which wasn't calculated.", "The values without an axis are for grains of all orientations side by side. It can conduct under 5% as well along b as it does at best, so the coefficient there is of little use, and a few carriers of the other sign can set it.", "The highest power factor is sought among the dopings of 10¹⁷ to 10²¹ per cm³ that give the coefficient the carriers' own sign, and leave the Fermi level within 0.5 eV of the gap. At 900 K it is still rising at one of those limits. At 900 K its coefficient is under 100 μV/K in size, so the carriers' own conduction of heat would leave a poor thermoelectric.", "The remaining notes are on the crystal's structure and ground state.", "The ground state's bands, in r²SCAN+rVV10, touch or overlap only slightly, and that functional can close a real gap."]}, "run_times": {"this_property": ["r²SCAN single point, 2 runs (12 atoms): 11 s (40 k-points) and 23 s (225 k-points) on 4 vCPUs (AMD EPYC).", "r²SCAN single point with band energies, 3 runs (12 atoms, 80 k-points): from 13 s (bands at 74 k-points) to 33 s (bands at 501 k-points) on 16 vCPUs (AMD EPYC), summing to 64 s.", "r²SCAN single point with band energies, 2 runs (12 atoms, 80 k-points): 19 s (bands at 36 k-points) and 24 s (bands at 44 k-points) on 4 vCPUs (AMD EPYC).", "r²SCAN+SOC single point with band energies, 16 runs (12 atoms, 80 k-points): from 26 s (bands at 6 k-points) to 57 s (bands at 64 k-points) on 16 vCPUs (AMD EPYC), summing to 12 min.", "Gaussian-process model of a hybrid's correction to the bands, 4 runs: 3 to 4 s each on 4 vCPUs (Intel Xeon), summing to 15 s.", "HSE06+SOC single point with band energies, 4 runs (12 atoms, 12 k-points, light settings): from 1.7 min (bands at 9 k-points) to 2.9 min (bands at 12 k-points) on 32 vCPUs (AMD EPYC), summing to 8.6 min.", "BoltzTraP2, band interpolation and Boltzmann transport (12 atoms, 8 bands, 778 irreducible k-points): 28 s on 4 vCPUs (Intel Xeon).", "BoltzTraP2, band interpolation and search for valleys (12 atoms, 8 bands, 778 irreducible k-points): 22 s on 4 vCPUs (Intel Xeon).", "Together these used 8.3 vCPU-hours."]}}